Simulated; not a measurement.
{"formula": "La2FePt3Si4", "space_group": "P-4m2", "property": "magnetic ordering temperature, exchange couplings and magnons", "method": {"name": "r²SCAN linear response, with a classical Monte Carlo", "program": "The DFT code and UppASD 6.0.2"}, "notes": ["The spins are turned slightly, with all the electrons free to relax, and the energy is mapped on E = −Σ J e·e over pairs of unit vectors, so a positive J favours parallel spins.", "The Curie–Weiss temperature is much rougher than an ordering temperature, and can have the wrong sign where couplings compete.", "A coupling's neighbours are the number of such pairs that an atom of its first site has, on average.", "The values leave out spin–orbit coupling.", "The remaining notes are on the crystal's structure and ground state.", "r²SCAN puts the magnetic metals Cr, Fe and Co too low in energy beside many of their compounds, so one that has been made can seem unstable, most of all where that element is among its competing phases.", "r²SCAN can give a metal moments that are too large, or that the real one lacks, and can choose the wrong order."], "caution": "Some of these results are doubtful; see the notes after them.", "structure": {"cell": {"a": 4.256, "c": 9.971}, "sites": [["La", "2g", 0, 0.5, 0.2523], ["Fe", "1a", 0, 0, 0], ["Pt", "1b", 0.5, 0.5, 0], ["Pt", "2g", 0, 0.5, 0.6208], ["Si", "1c", 0.5, 0.5, 0.5], ["Si", "1d", 0, 0, 0.5], ["Si", "2g", 0, 0.5, 0.8734]], "relaxed_in": "r²SCAN", "starting_structure": "a calculated one from the Alexandria database"}, "values": {"neel_temperature_K": 230, "mean_field_temperature_K": 367, "curie_weiss_temperature_K": -317, "model_keeps_the_order": true, "magnon_bandwidth_meV": 84, "mean_spins_with_what_they_induce_μB": {"Fe": 2.59}, "chief_couplings": [{"pair": "Fe–Fe", "distance_Å": 4.26, "neighbours": 4, "spins": "opposed", "J_meV": -23.2}, {"pair": "Fe–Fe", "distance_Å": 6.02, "neighbours": 4, "spins": "parallel", "J_meV": -2.6}, {"pair": "Fe–Fe", "distance_Å": 8.51, "neighbours": 4, "spins": "parallel", "J_meV": 2.5}, {"pair": "Fe–Fe", "distance_Å": 13.11, "neighbours": 8, "spins": "parallel", "J_meV": 0.8}]}, "ground_state": {"method": "r²SCAN", "program": "dft", "energy_above_hull_meV_per_atom": 7, "magnetic_order": "antiferromagnetic"}, "notes_on_the_results": {"notes": ["In this calculation it is a metal.", "All of one atom's couplings add up to: Fe +94.8 meV. In such a sum each counts as positive where it favours this order. The model fades them out between 12 and 24 Å, and each sum is of the faded ones, though the chief couplings are given whole. In the model, parallel spins lie 88 meV per spin above this order, with the structure held.", "In the model this order is stable against every small turn, so no spiral, canting or other order lies lower.", "The magnons are from linear spin-wave theory without anisotropy, and long waves travel at 38 km/s in the fastest direction. The long waves' speed in the slowest direction couldn't be settled. But the long waves depend too much on distant couplings for that to be given as a value. The higher magnons would be broadened by the electrons' spin flips.", "The response is on a k-mesh of 256 points, with a smearing of 0.1 eV.", "A metal's distant couplings converge slowly. In our test on 142 metals of up to 16 atoms, by the force theorem, a k-mesh 1.5 times as fine, with the couplings faded out by 36 Å, changed the mean-field temperature by a median 1%. It changed those stiffnesses and magnon speeds that we would give as values by a median 3%, and one in ten by over 14%, and it reversed the order's stability against small turns in 9 of the metals."]}, "run_times": {"this_property": ["r²SCAN single point (20 atoms, 75 k-points, spin-polarised, light settings): 31 s on 4 vCPUs (AMD EPYC).", "r²SCAN single point with exchange couplings (20 atoms, 256 k-points, spin-polarised): 16 min on 16 vCPUs (Intel Xeon).", "UppASD, classical Heisenberg Monte Carlo temperature scan with the model's ground state and spin waves (2 spins and 332 couplings per cell, supercells of some thousands of spins): 2.1 min on 2 vCPUs (AMD EPYC).", "Together these used 4.3 vCPU-hours."]}}